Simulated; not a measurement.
{"material": "amorphous Ti₆₀Nb₂₆Hf₁₄ oxide", "family": "optical oxide films and glasses", "design": {"base": "Ti", "second": "Hf", "second_percent": 14, "third": "Nb", "third_percent": 26, "fourth": null, "fourth_percent": 0}, "nominal_atomic_percent": {"Hf": 4.47, "Nb": 8.31, "O": 68.05, "Ti": 19.17}, "method": "The learned potential PET-MAD-S 1.6 cooled 6 melts of about 98 atoms (starting temperature 3200 to 4200 K) at 69 to 93 K/ps, with its pressure corrected to DFT's, to 45% of their starting temperature, and then to 300 K in a few ps. r²SCAN+rVV10 then relaxed each glass's atoms and volume at 0 K. Springs kept the hot anions from pairing. So fast a quench leaves more disorder than a real glass has, and the composition may really crystallise or unmix. VASP then calculated the cells in r²SCAN+rVV10 at one k-point, without spin. A learned potential proposes how the ions follow a strain or a field, and directions in which it slides are pinned. That can leave one cell's modulus a fifth too high. The moduli are Voigt's averages, an upper bound. Neighbours are counted within 1.32 times the cation's usual distance to its three nearest anions, and their means are over the cations. The mean bond length averages each kind of bond's median. The formation energy is from the elements' crystals and molecules, with no correction. The electrons' responses are plain r²SCAN's. The spectrum is of independent electrons on a finer mesh, with the empty bands raised by HSE06's shift. Tauc's line is fitted where α is 30,000 to 200,000 per cm, and no gap is given where it ends well below the cells' lowest transitions. The index is at 633 nm, from ε∞ in a finite field, with that spectrum's dispersion.", "check_against_measurements": {"summary": "Against measurements on dense films and bulk glasses of oxides and oxynitrides, this method's mean error, and its root-mean-square error in a change, were: density 1% low and 5% (45 cases); Young's modulus 18% low and 21% (29 cases); index 1% high and 3% (34 cases); dielectric constant κ 3% low and 37% (76 cases); Tauc gap 13% low and 23% (31 cases, and 1 with no value). Over amorphous materials of all sorts, they were 1% high and 2% for 50 bond lengths, and 1% high and 13% for 53 coordination numbers. No formation energy or thermal conductivity was compared.", "properties": {"density": {"bar": "met", "least_change_taken_as_resolved": "12%"}, "Young's modulus": {"bar": "missed, with an error in a change of 21% (23% among films), against a bar of 11% and 64% for predicting no change", "least_change_taken_as_resolved": "26%"}, "refractive index": {"bar": "missed, with an error in a change of 4.1% among films, against a bar of 3.5% and 19% for predicting no change", "least_change_taken_as_resolved": "7%"}, "dielectric constant κ": {"bar": "missed, with an error in a change of 37% (45% among films), against a bar of 15% and 90% for predicting no change", "least_change_taken_as_resolved": "57%"}, "Tauc gap": {"bar": "missed, with an error in a change of 23%, against a bar of 9% and 39% for predicting no change", "least_change_taken_as_resolved": "26%"}, "mean bond length": {"bar": "missed, with an error in a change of 2.7% among films, against a bar of 2% and 22% for predicting no change", "least_change_taken_as_resolved": "4%"}, "mean coordination number": {"bar": "missed, with an error in a change of 13% (15% among films), against a bar of 10% and 69% for predicting no change", "least_change_taken_as_resolved": "17%"}}}, "density_g_per_cm3": {"mean": 4.935, "standard_error": 0.053, "cells": 6}, "youngs_modulus_gpa": {"mean": 111.582, "standard_error": 4.604, "cells": 5}, "refractive_index": {"mean": 2.329, "standard_error": 0.01, "cells": 4}, "static_dielectric_constant": {"mean": 27.278, "standard_error": 1.365, "cells": 4}, "tauc_gap_ev": {"mean": 4.044, "standard_error": 0.063, "cells": 4}, "mean_coordination": {"mean": 5.814, "standard_error": 0.062, "cells": 6}, "mean_bond_length_angstrom": {"mean": 1.981, "standard_error": 0.004, "cells": 6}, "formation_energy_ev_per_atom": {"mean": -3.225, "standard_error": 0.004, "cells": 6}, "neighbours": {"Hf": {"O": {"number": 6.407, "median_distance_angstrom": 2.107}}, "Nb": {"O": {"number": 6.062, "median_distance_angstrom": 1.995}}, "O": {"Hf": {"number": 0.432, "median_distance_angstrom": 2.107}, "Nb": {"number": 0.728, "median_distance_angstrom": 1.995}, "Ti": {"number": 1.572, "median_distance_angstrom": 1.939}}, "Ti": {"O": {"number": 5.566, "median_distance_angstrom": 1.939}}}, "spectrum": {"note": "Near and below the gap it includes the defect states that so fast a quench leaves.", "photon_energy_ev": [3.0, 3.5, 4.0, 4.5, 5.0, 5.5, 6.0, 6.5, 7.0], "epsilon_2": [0.0, 0.0, 0.009, 0.824, 3.327, 5.671, 6.488, 6.3, 5.993]}, "notes_on_the_results": {"remarks": ["Cell 6 gave no elastic constants. They came out unstable, which this method's noise can cause.", "HSE06's highest filled and lowest empty levels at Γ, which may be a defect's, lie 4.09, 4.31, 4.16, 3.98 eV apart in the cells. It puts the six levels on each side of the gap 1.16 eV further apart, on average, than r²SCAN does.", "Tauc's line is fitted to the cells' mean r²SCAN spectrum of independent electrons, raised by that much, where α is 30,000 to 200,000 cm⁻¹. α first reaches 10,000 cm⁻¹ at 4.20 eV and 100,000 cm⁻¹ at 4.65 eV.", "The cells' own indices are 2.341, 2.305, 2.323, 2.348, and those cells' mean density is 4.943 g/cm³."]}, "run_times": ["melt and quench on the learned potential PET-MAD-S 1.6, 6 runs (97 to 100 atoms): 7,473 to 8,777 s each on 4 vCPUs (AMD EPYC).", "r²SCAN+rVV10 relaxation in VASP, 6 runs (97 to 100 atoms): 359 to 3,126 s each on 16 vCPUs (AMD EPYC, Intel Xeon).", "r²SCAN response to a field in VASP, 4 runs (97 to 100 atoms): 1,277 to 3,351 s each on 16 vCPUs (AMD EPYC, Intel Xeon).", "r²SCAN+rVV10 force constants in VASP, 4 runs (97 to 100 atoms): 609 to 2,626 s each on 16 vCPUs (AMD EPYC, Intel Xeon).", "r²SCAN+rVV10 elastic constants in VASP, 5 runs (97 to 100 atoms): 923 to 1,099 s each on 16 vCPUs (AMD EPYC, Intel Xeon).", "HSE06 levels in VASP, 4 runs (97 to 100 atoms): 223 to 320 s each on 16 vCPUs (AMD EPYC, Intel Xeon).", "r²SCAN optical spectrum in VASP, 4 runs (97 to 100 atoms): 583 to 724 s each on 16 vCPUs (AMD EPYC, Intel Xeon).", "r²SCAN+rVV10 elastic constants in VASP, with no result: 1,187 s on 16 vCPUs (Intel Xeon)."]}